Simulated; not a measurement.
{"material": "amorphous In₇₃Sn₂₇ oxide", "nominal_atomic_percent": {"In": 27.7, "O": 62.05, "Sn": 10.25}, "how_its_cells_were_made": "The learned potential PET-MAD-S 1.6 cooled 6 melts of about 101 atoms (starting temperature 3600 to 3900 K) at 78 to 260 K/ps, with its pressure corrected to DFT's, to 45% of their starting temperature, and then to 300 K in a few ps. VASP, in r²SCAN+rVV10 without spin, then relaxed each glass's atoms and volume at 0 K. Springs kept the hot anions from pairing. So fast a quench leaves more disorder than a real glass has, and the composition may really crystallise or unmix.", "cells": 6, "density": {"method": "The volume that VASP's r²SCAN+rVV10 gave after the learned potential's quench.", "known_error": "It was 4% from the measured density (root mean square) in 45 oxide glasses and dense films.", "g_per_cm3": 6.83}, "thermal_conductivity": {"method": "Calculated by the harmonic theory of Allen and Feldman, in r²SCAN+rVV10 without spin, by our plane-wave PAW DFT code. That relaxed each cell's atoms again at its volume, to 0.003 eV/Å, and found its force constants by perturbation theory, at 500 eV and Γ. They were interpolated to 4×4×4 wavevectors, with the long-ranged forces of the Born charges. A mode's diffusivity sums its couplings to the others by the heat flux, and we gave that sum's delta function a Gaussian's standard deviation of 0.97 to 1 meV, which is four spacings of the lower half of the modes. The modes have Bose–Einstein statistics, and the structure is frozen at every temperature. Anharmonicity, the long free paths of sound waves, any electrons' heat and a film's interfaces are left out.", "known_error": "It usually reads low, and it failed its check on films. For about 55 bulk oxide glasses at room temperature, it gave a median 0.8 of the measured value, and 0.65 to 1.1 for eight in ten. About a quarter of those were measured as diffusivities, which we multiplied by our own heat capacities. For 19 oxide and nitride films the median was 0.8 too, but that range was 0.5 to 1.6, and it predicted the changes between one laboratory's films no better than assuming none. In–Zn and In–Ga–Zn oxides read 0.45 to 0.75, and no oxide of Hf or Zr could be checked. Other temperatures are nearly unchecked, and the cold values can be much lower still, as Si₃N₄'s was at 100 K.", "numerical_tests": "In tests on three to fourteen oxide cells each, other k-points, a higher cutoff or HSE06 moved the value at 300 K by under 2%. Twice the atoms moved Al₂O₃'s by 2%, and SiO₂'s by −1 ± 8%. VASP's force constants, with our own sum, agreed within 3% in two cells.", "cautions": ["Some of these results are doubtful; see the notes after them."], "at_300_k_w_per_m_k": 0.791, "its_standard_error_over_the_cells": 0.01, "by_cell_at_300_k_w_per_m_k": {"1": 0.743, "2": 0.786, "3": 0.848, "4": 0.805, "5": 0.781, "6": 0.78}, "thermal_diffusivity_at_300_k_mm2_per_s": 0.319, "by_temperature_w_per_m_k": {"100 K": 0.442, "150 K": 0.581, "200 K": 0.678, "250 K": 0.744, "300 K": 0.791, "400 K": 0.846, "500 K": 0.876, "600 K": 0.894}, "notes_on_the_results": {"cautions": ["In cell 3, the Bragg reflections are near or over our limit for a glass, so there may be some crystalline order."]}}, "minimum_thermal_conductivity": {"method": "Cahill and Pohl's formula, for comparison, with the speeds of sound from Voigt's averages of VASP's r²SCAN+rVV10 elastic constants. For those a learned potential proposed how the ions follow a strain.", "known_error": "For about 75 oxides and nitrides, the value at 300 K was a median 1.0 times the measured one, and 0.7 to 1.6 for eight in ten. Such cells' Young's moduli average about a fifth under the measured ones, so the speeds are probably a tenth low.", "longitudinal_and_transverse_speeds_km_per_s": [5.02, 2.48], "at_300_k_w_per_m_k": 0.9, "at_high_temperature_w_per_m_k": 1.0}, "thermodynamics": {"method": "Our harmonic sums over the same r²SCAN+rVV10 modes of our DFT code, at constant volume.", "known_error": "They weren't checked against measurements. They leave out anharmonicity, expansion, the glass transition and the configurational entropy.", "heat_capacity_j_per_g_k": {"100 K": 0.162, "150 K": 0.236, "200 K": 0.292, "250 K": 0.333, "300 K": 0.363, "400 K": 0.399, "500 K": 0.42, "600 K": 0.432}, "vibrational_entropy_at_300_k_j_per_k_and_mole_of_atoms": 21.8, "zero_point_energy_mev_per_atom": 62.4}, "vibrations": {"method": "Our sums over the same harmonic r²SCAN+rVV10 modes and Allen–Feldman diffusivities of our DFT code, with the cells pooled. A participation ratio is 1 where all atoms share a mode's energy equally.", "known_error": "They weren't checked against measurements. In four cells of various glasses, VASP's wavenumbers agreed within about 5 cm⁻¹ (root mean square). So small a cell describes the lowest band poorly, and overstates a localised mode's participation ratio.", "columns": ["per cent of the modes", "their mean diffusivity in mm²/s", "per cent of the conductivity at 300 K", "their mean participation ratio at Γ", "per cent of the infrared intensity at Γ, by the Born charges of every cell"], "by_wavenumber_per_cm": {"0 to 50": [2.0, 0.831, 6.6, 0.19, 0.3], "50 to 100": [9.3, 0.472, 17.3, 0.27, 1.5], "100 to 150": [11.6, 0.419, 18.8, 0.31, 2.3], "150 to 200": [10.0, 0.381, 14.3, 0.36, 5.2], "200 to 250": [9.0, 0.266, 8.7, 0.36, 6.2], "250 to 300": [7.0, 0.196, 4.8, 0.33, 7.6], "300 to 350": [6.6, 0.211, 4.6, 0.27, 11.9], "350 to 400": [6.3, 0.243, 4.7, 0.26, 13.4], "400 to 450": [6.3, 0.275, 4.9, 0.28, 15.3], "450 to 500": [7.0, 0.271, 5.0, 0.29, 13.9], "500 to 550": [6.9, 0.255, 4.3, 0.27, 7.2], "550 to 600": [6.0, 0.232, 3.1, 0.24, 5.8], "600 to 650": [5.2, 0.177, 1.8, 0.19, 4.2], "650 to 700": [3.8, 0.119, 0.8, 0.11, 3.2], "700 to 750": [2.5, 0.047, 0.2, 0.05, 1.5], "750 to 800": [0.4, 0.016, 0.0, 0.03, 0.4], "800 to 850": [0.1, 0.003, 0.0, 0.01, 0.1]}}, "dielectric_response": {"method": "Perturbation theory in r²SCAN+rVV10 by our DFT code, on a shifted 2×2×2 mesh, with the ions' part from the harmonic modes at Γ. One soft mode can dominate that part in a cell, so these are medians over every cell.", "known_error": "These weren't themselves checked against measurements. In 356 oxide cells both constants were a median 2% above those of a method in VASP, whose static constant erred by about 25% against measured oxides. That one was 1.6 to 1.8 times too high for five of nine films with much La or Zr, and only 0.4 to 0.6 of the four highest measured constants, those of Nb₂O₅, SrTa₂O₆, LaLuO₃ and a bismuth borate.", "electronic_dielectric_constant": 4.45, "static_dielectric_constant": 16.7, "mean_born_charges_e": {"In": 3.31, "O": -2.13, "Sn": 4.0}}, "notes_on_the_results": {"remarks": ["1 of the 6 melts showed Bragg peaks at first, and ended amorphous only when cooled again, faster."]}, "run_times": ["r²SCAN+rVV10 relaxation, perturbation theory with a field and Allen–Feldman sums in our DFT code, 6 runs (100 to 103 atoms): 617 to 790 s each on 16 vCPUs (AMD EPYC)."]}